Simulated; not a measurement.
{"formula": "K2Nb3Cl9", "space_group": "C2/m", "property": "band gap under pressure", "method": {"name": "r²SCAN+rVV10, from cells of slightly less and more volume with the shape and atoms relaxed, at 0 K", "program": "dft", "known_error": "In our tests of r²SCAN on nine mostly stiff crystals without moments, the gap's dE/d ln V was on average 1.0 eV from the measured one and its dE/dP 7 meV per GPa, though a soft crystal's error per GPa can be many times that."}, "notes": ["The remaining notes are on the crystal's structure and ground state.", "The gap of a halide in r²SCAN+rVV10 is typically 25 to 35% too narrow, by our tests."], "caution": "Some of these results are doubtful; see the notes after them.", "values": {"gap_slope_with_pressure_meV_per_GPa": -29.5, "gap_slope_with_log_volume_eV": 0.56, "least_direct_gap_slope_with_log_volume_eV": 0.37, "hydrostatic_bulk_modulus_GPa": 19.1}, "structure": {"cell": {"a": 10.08, "b": 16.279, "c": 9.381, "beta": 115.42}, "sites": [["K", "8j", 0.1026, 0.1611, 0.3197], ["Nb", "4i", 0.3835, 0, 0.1364], ["Nb", "8j", 0.1375, 0.4105, 0.1433], ["Cl", "4g", 0, 0.2878, 0], ["Cl", "4i", 0.172, 0, 0.6632], ["Cl", "4i", 0.237, 0, 0.3023], ["Cl", "8j", 0.0253, 0.3937, 0.3274], ["Cl", "8j", 0.1892, 0.2026, 0.6737], ["Cl", "8j", 0.2002, 0.1068, 0.9915]], "relaxed_in": "r²SCAN+rVV10", "starting_structure": "a calculated one from the Materials Project"}, "ground_state": {"method": "r²SCAN+rVV10", "program": "dft", "energy_above_hull_meV_per_atom": 0, "band_gap_eV": 1.17, "magnetic_order": "none"}, "notes_on_the_results": {"notes": ["With 2% less and more volume (steps of 0.02 in ln V), and the shape and atoms relaxed, the pressure changes by +0.41 and −0.35 GPa, which is a bulk modulus of 19.1 GPa. Each 1% of volume changes a by 0.06%, b by 0.54% and c by 0.33%, and the angles too.", "The r²SCAN+rVV10 gap changes by −11 meV when squeezed and by +11 meV when stretched, so dE/d ln V is 0.56 eV and dE/dP is −29.5 meV per GPa.", "The least direct gap changes by −8 meV when squeezed and by +7 meV when stretched, so its dE/d ln V is 0.37 eV and its dE/dP is −19.5 meV per GPa.", "Its elastic constants didn't settle whether the structure is mechanically stable, and these results are for it with its symmetry kept.", "A slope of under 1 eV in the volume is within the method's error, so even its sign is unsure."]}, "run_times": {"this_property": ["r²SCAN+rVV10 relaxation in a fixed cell, 9 runs (28 atoms, 4×4×4 k-mesh): from 25 s (3 steps) to 50 s (4 steps) on 16 vCPUs (AMD EPYC), summing to 5.4 min.", "r²SCAN+rVV10 single point with band energies, 3 runs (28 atoms, 20 k-points): from 17 s (bands at 40 k-points) to 26 s (bands at 47 k-points) on 16 vCPUs (AMD EPYC), summing to 67 s.", "Together these used 1.7 vCPU-hours."]}}